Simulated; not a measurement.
{"material": "amorphous SiO₂/largely crystalline HfO₂ with an oxide layer of 50% Ce and 50% Po", "family": "dipole layers between amorphous silica and largely crystalline hafnia", "design": {"dopant": "Ce", "codopant": "Po", "share": 50}, "added_cations_1e14_per_cm2": {"Ce": 3.63, "Po": 3.63}, "method": "Learned potentials made this structure. NEP89 quenched the two films, and PET-MAD relaxed them, and then, with every mass set to 25 u, melted the middle of the stack at 5000 K, held it at 3200 K for 4.5 ps, cooled it to 1400 K in 9 ps and then to 100 K, and relaxed it. r²SCAN at 500 eV (PAW, Γ point, dipole correction) then relaxed it for up to 12 steps, towards 0.12 eV/Å. Atoms tagged 0 stayed where the potentials put them, and those tagged 2 moved as one body. The undoped stacks' and crystalline oxides' values were calculated beforehand in the DFT code, with the same PAW files. A threshold shift is the vacuum step of a blank, which is the same stack with a layer of HfO₂, less this stack's.", "check_against_measurements": "This method missed its check: for six elements, differences between mean shifts were 0.32 V off, where 0.25 was allowed and predicting no change gives 0.44. That supports a large change's direction, and not its size. The other quantities are unchecked. No measured shift was compared for Ce. No measured shift was compared for Po.", "limits": "There is no silicon channel, gate metal or fixed charge, and the layer was put at the interface by hand. The potentials have no explicit long-range electrostatics. PET-MAD's energies favour large dipoles more than r²SCAN's do, so it probably exaggerates differences between layers. The slab's free faces can set its gap. The melt's height is fixed by an assumed volume for each oxide, which the added thickness mostly repeats.", "note": "This is one small glass. Its step scatters from glass to glass by 0.6 to 1.2 V, depending on the layer, so only the mean of many is a prediction. A state's shares are as the DFT code divides it among the atoms, and another division would give other shares.", "zero_of_the_shifts": "The blank only adds HfO₂ to HfO₂, which should shift nothing, yet its vacuum step lies 0.26 ± 0.05 V from that of the stack with no layer, for an unknown cause. So the zero of these shifts is unsure by about that much, and those from the blank were mostly more negative than the measured ones.", "threshold_shift_of_all_cells_V": {"mean": -0.741, "standard_error": 0.06, "cells": 122, "mean_from_the_stack_with_no_layer": -0.474}, "r2SCAN": {"vacuum_step_hafnia_less_silica_eV": -0.026, "slab_gap_eV": 1.339, "highest_filled_state_shares": {"O": 0.95, "Si": 0.0, "Hf": 0.05, "Ce": 0.0, "Po": 0.0}, "lowest_empty_state_shares": {"O": 0.05, "Si": 0.0, "Hf": 0.0, "Ce": 0.95, "Po": 0.0}, "threshold_shift_V": -1.391, "largest_force_left_eV_per_angstrom": 0.604, "dopants": {"Ce": {"effective_coordination_number": 4.81, "oxygen_bond_angstrom": 2.188, "share_of_its_oxygens_on_Si": 0.24, "share_of_its_oxygens_on_Hf": 0.65}, "Po": {"effective_coordination_number": 3.8, "oxygen_bond_angstrom": 2.097, "share_of_its_oxygens_on_Si": 0.29, "share_of_its_oxygens_on_Hf": 0.43}}, "Si_O_Si_bridges": 43, "oxygens_on_one_Si": 10, "O_O_bonds": 0}, "structure_from_the_learned_potentials": {"cell_angstrom": [10.5, 10.5, 30.0], "elements": "O O O O O O Si O O O O O Si Si O O Si O O Si O O Si Si O O O Si O Si Si O O O O O Si O O O Si O O Si Si Si O Si Si Si Si Si O O Si Si O O O O O Si O O Si O O O O O O O Hf O Hf Hf O Hf Hf Hf O Hf O O O O O O O Hf Hf O Hf Hf O O O O Hf O O O Hf O O O O Hf O O O O O Hf O O O Hf Hf Hf O Hf O O O Hf Hf O O O O O O O O O O Hf Hf O O O Hf O O O O O Ce O O O Po Po O Ce O Ce Ce O O O O O O Po O Po", "tags": "110111010000111101000011111101010110011010100010111110011111100110000001211121212222122121212111212211212112111221112111122221221122122221211122111111111111111111111111", "positions_angstrom": [[8.307, 3.829, 11.582], [2.316, 5.718, 13.682], [5.738, 10.232, 6.534], [1.785, 6.911, 17.084], [2.928, 1.959, 18.677], [4.384, 1.148, 10.977], [6.43, 6.566, 7.762], [2.478, 7.753, 11.992], [1.25, 0.537, 7.647], [0.655, 1.933, 5.527], [3.642, 8.702, 6.972], [6.142, 5.999, 9.284], [4.057, 2.856, 14.896], [5.028, 6.664, 10.297], [10.018, 1.314, 9.305], [8.258, 8.937, 10.878], [0.728, 7.141, 8.163], [1.865, 1.979, 9.992], [9.621, 7.134, 5.617], [8.644, 1.46, 8.501], [10.139, 5.967, 7.921], [3.02, 0.403, 5.854], [3.286, 6.568, 12.734], [7.648, 0.422, 13.04], [7.147, 3.95, 14.112], [9.141, 10.296, 12.984], [9.486, 2.633, 13.826], [9.225, 6.636, 14.013], [0.461, 9.756, 5.421], [6.654, 8.977, 11.183], [0.999, 1.764, 8.684], [4.185, 5.854, 11.448], [2.16, 6.698, 7.511], [1.129, 7.478, 9.701], [3.06, 3.365, 11.658], [4.944, 6.432, 7.048], [1.363, 0.512, 6.031], [7.628, 2.445, 9.384], [7.077, 0.957, 14.424], [7.773, 0.113, 8.275], [4.181, 10.428, 9.954], [8.379, 9.39, 6.105], [5.353, 9.577, 16.389], [7.14, 9.61, 7.162], [4.124, 10.233, 6.912], [3.674, 7.267, 7.683], [4.463, 2.149, 13.416], [10.28, 2.947, 6.512], [1.729, 8.535, 10.794], [9.495, 9.052, 11.985], [1.664, 2.457, 11.585], [7.307, 2.734, 10.944], [0.394, 3.475, 11.731], [0.056, 8.493, 7.568], [9.87, 8.713, 6.115], [4.407, 2.515, 11.807], [10.39, 3.479, 16.451], [0.415, 9.332, 11.297], [4.772, 1.668, 15.803], [9.531, 5.237, 13.267], [5.782, 3.314, 11.34], [9.252, 5.818, 6.564], [8.962, 2.128, 7.05], [6.038, 7.476, 11.312], [9.587, 3.77, 12.636], [9.746, 4.379, 5.921], [3.961, 7.389, 9.278], [6.796, 8.162, 7.825], [7.65, 5.815, 6.97], [4.055, 0.388, 8.405], [0.745, 3.134, 7.827], [5.616, 9.64, 10.122], [5.18, 6.713, 23.048], [10.338, 6.737, 18.851], [1.7, 0.294, 19.08], [8.447, 5.717, 19.236], [5.179, 2.829, 24.522], [6.811, 8.442, 20.483], [3.429, 4.125, 24.152], [1.577, 2.951, 17.35], [1.68, 2.83, 24.524], [6.931, 9.376, 24.149], [10.43, 0.346, 22.763], [6.929, 2.875, 22.567], [5.223, 1.83, 20.949], [5.182, 8.081, 24.519], [5.179, 0.021, 24.574], [6.798, 7.056, 18.987], [3.428, 2.874, 22.567], [1.858, 5.862, 19.001], [3.43, 9.375, 24.149], [8.695, 9.369, 20.231], [6.927, 4.125, 24.152], [10.351, 2.734, 20.418], [0.288, 9.332, 18.495], [1.009, 3.98, 19.213], [3.43, 0.347, 22.76], [2.774, 4.612, 17.47], [8.678, 6.711, 23.05], [10.433, 8.126, 22.563], [1.676, 9.443, 20.616], [8.642, 1.694, 20.946], [10.43, 9.373, 24.151], [1.719, 1.714, 20.879], [3.431, 5.598, 22.762], [2.825, 9.611, 10.266], [5.166, 3.497, 19.099], [1.679, 6.711, 23.047], [1.665, 1.281, 12.629], [8.877, 3.824, 19.61], [3.545, 7.064, 19.006], [8.68, 8.08, 24.52], [8.679, 0.022, 24.579], [6.925, 2.866, 20.229], [8.046, 5.666, 17.273], [2.927, 10.174, 14.627], [10.43, 2.873, 22.57], [0.074, 7.963, 16.8], [10.442, 8.212, 20.386], [3.586, 2.891, 20.342], [0.024, 1.503, 18.847], [5.181, 1.462, 23.049], [3.431, 8.124, 22.565], [1.679, 5.271, 24.575], [5.179, 5.271, 24.576], [5.079, 5.59, 19.226], [1.679, 1.461, 23.051], [8.681, 2.83, 24.524], [8.735, 6.919, 20.928], [3.348, 4.848, 20.174], [8.676, 5.271, 24.578], [6.928, 5.597, 22.762], [1.578, 6.88, 20.848], [6.933, 8.126, 22.564], [1.679, 8.08, 24.518], [6.932, 0.349, 22.761], [1.68, 0.021, 24.577], [3.536, 8.412, 20.48], [10.428, 4.125, 24.153], [5.176, 9.508, 20.735], [5.175, 6.943, 20.951], [0.555, 9.233, 15.411], [8.682, 1.463, 23.052], [10.427, 5.598, 22.764], [7.614, 6.801, 14.361], [4.671, 4.342, 14.835], [9.132, 0.964, 16.311], [7.48, 1.355, 11.737], [8.719, 0.103, 18.333], [6.588, 9.679, 12.65], [2.528, 3.007, 15.374], [10.039, 6.697, 15.366], [8.602, 2.834, 15.729], [1.124, 0.587, 14.865], [9.586, 7.726, 12.871], [6.229, 5.361, 13.325], [6.605, 9.526, 18.582], [3.187, 5.852, 15.74], [6.896, 7.341, 16.733], [7.192, 1.661, 18.553], [1.635, 0.913, 16.878], [8.616, 8.572, 17.071], [3.474, 9.771, 18.759], [6.79, 4.893, 20.196], [4.497, 6.943, 13.795], [4.954, 10.479, 14.575], [5.14, 6.139, 17.084], [5.146, 0.36, 18.099]]}, "structure_after_r2SCAN": {"cell_angstrom": [10.5, 10.5, 30.0], "elements": "O O O O O O Si O O O O O Si Si O O Si O O Si O O Si Si O O O Si O Si Si O O O O O Si O O O Si O O Si Si Si O Si Si Si Si Si O O Si Si O O O O O Si O O Si O O O O O O O Hf O Hf Hf O Hf Hf Hf O Hf O O O O O O O Hf Hf O Hf Hf O O O O Hf O O O Hf O O O O Hf O O O O O Hf O O O Hf Hf Hf O Hf O O O Hf Hf O O O O O O O O O O Hf Hf O O O Hf O O O O O Ce O O O Po Po O Ce O Ce Ce O O O O O O Po O Po", "tags": "110111010000111101000011111101010110011010100010111110011111100110000001211121212222122121212111212211212112111221112111122221221122122221211122111111111111111111111111", "positions_angstrom": [[8.398, 3.899, 11.52], [2.414, 5.796, 13.682], [5.738, 10.232, 6.534], [1.857, 6.998, 16.858], [3.167, 2.041, 18.447], [4.473, 1.163, 10.93], [6.43, 6.566, 7.762], [2.498, 7.799, 11.96], [1.25, 0.537, 7.647], [0.655, 1.933, 5.527], [3.642, 8.702, 6.972], [6.142, 5.999, 9.284], [4.165, 2.857, 14.815], [5.039, 6.681, 10.28], [10.023, 1.317, 9.31], [8.278, 8.925, 10.798], [0.728, 7.141, 8.163], [1.945, 1.994, 9.92], [9.621, 7.134, 5.617], [8.644, 1.46, 8.501], [10.139, 5.967, 7.921], [3.02, 0.403, 5.854], [3.335, 6.636, 12.694], [7.751, 0.447, 12.968], [7.256, 3.989, 14.081], [9.192, 10.215, 12.923], [9.553, 2.594, 13.682], [9.282, 6.628, 13.798], [0.461, 9.756, 5.421], [6.683, 8.999, 11.129], [0.999, 1.764, 8.684], [4.195, 5.87, 11.424], [2.16, 6.698, 7.511], [1.147, 7.48, 9.691], [3.16, 3.376, 11.599], [4.944, 6.432, 7.048], [1.363, 0.512, 6.031], [7.658, 2.487, 9.343], [7.251, 1.01, 14.36], [7.773, 0.113, 8.275], [4.223, 10.435, 9.937], [8.379, 9.39, 6.105], [5.531, 9.643, 16.479], [7.14, 9.61, 7.162], [4.124, 10.233, 6.912], [3.674, 7.267, 7.683], [4.633, 2.182, 13.35], [10.28, 2.947, 6.512], [1.759, 8.565, 10.752], [9.547, 9.035, 11.862], [1.765, 2.474, 11.501], [7.396, 2.788, 10.906], [0.483, 3.468, 11.621], [0.056, 8.493, 7.568], [9.87, 8.713, 6.115], [4.5, 2.516, 11.764], [10.517, 3.508, 16.23], [0.446, 9.405, 11.176], [4.95, 1.774, 15.788], [9.765, 5.191, 13.264], [5.869, 3.34, 11.297], [9.252, 5.818, 6.564], [8.962, 2.128, 7.05], [6.039, 7.514, 11.272], [9.696, 3.765, 12.555], [9.746, 4.379, 5.921], [3.961, 7.389, 9.278], [6.796, 8.162, 7.825], [7.65, 5.815, 6.97], [4.055, 0.388, 8.405], [0.745, 3.134, 7.827], [5.656, 9.646, 10.052], [5.391, 6.846, 22.766], [10.519, 6.82, 18.643], [1.895, 0.39, 18.851], [8.662, 5.827, 19.002], [5.39, 2.962, 24.239], [7.067, 8.532, 20.194], [3.64, 4.258, 23.869], [1.704, 2.98, 17.132], [1.891, 2.962, 24.241], [7.142, 9.509, 23.866], [10.641, 0.479, 22.48], [7.14, 3.008, 22.284], [5.428, 1.9, 20.608], [5.393, 8.214, 24.237], [5.39, 0.154, 24.291], [7.033, 7.185, 18.681], [3.639, 3.007, 22.284], [2.018, 5.938, 18.738], [3.641, 9.508, 23.866], [8.956, 9.476, 20.083], [7.138, 4.258, 23.869], [10.563, 2.855, 20.184], [0.473, 9.434, 18.275], [1.221, 4.08, 18.994], [3.641, 0.48, 22.477], [2.9, 4.677, 17.171], [8.889, 6.844, 22.767], [10.644, 8.258, 22.28], [1.847, 9.546, 20.414], [8.855, 1.778, 20.635], [10.641, 9.506, 23.868], [1.926, 1.835, 20.626], [3.642, 5.73, 22.48], [2.872, 9.624, 10.244], [5.374, 3.636, 18.843], [1.89, 6.844, 22.764], [1.782, 1.26, 12.495], [9.096, 3.971, 19.446], [3.733, 7.122, 18.633], [8.891, 8.213, 24.238], [8.89, 0.155, 24.296], [7.15, 3.019, 19.952], [8.224, 5.604, 17.06], [3.139, 10.268, 14.499], [10.642, 3.006, 22.287], [0.215, 8.135, 16.568], [10.639, 8.331, 20.141], [3.768, 3.033, 20.068], [0.258, 1.681, 18.58], [5.392, 1.595, 22.766], [3.642, 8.257, 22.282], [1.89, 5.404, 24.292], [5.39, 5.404, 24.293], [5.307, 5.707, 18.94], [1.891, 1.594, 22.768], [8.892, 2.963, 24.241], [8.9, 7.046, 20.668], [3.559, 4.979, 19.892], [8.887, 5.404, 24.295], [7.139, 5.73, 22.479], [1.842, 6.999, 20.559], [7.144, 8.259, 22.281], [1.89, 8.212, 24.236], [7.143, 0.482, 22.478], [1.892, 0.153, 24.294], [3.666, 8.438, 20.16], [10.64, 4.258, 23.87], [5.325, 9.647, 20.22], [5.367, 7.098, 20.645], [0.77, 9.232, 15.09], [8.893, 1.595, 22.77], [10.638, 5.73, 22.481], [7.643, 6.776, 13.961], [4.699, 4.373, 14.721], [9.372, 0.977, 16.107], [7.642, 1.409, 11.677], [8.941, 0.282, 18.193], [6.627, 9.766, 12.56], [2.606, 2.837, 15.169], [9.832, 6.892, 15.268], [8.721, 2.803, 15.61], [1.318, 0.646, 14.705], [9.739, 7.651, 12.631], [6.208, 5.272, 13.214], [7.009, 9.748, 18.508], [3.43, 6.104, 15.665], [7.268, 7.325, 16.388], [7.435, 1.894, 18.256], [1.769, 0.924, 16.724], [8.779, 8.701, 16.95], [3.528, 9.765, 18.462], [6.992, 5.034, 19.949], [4.59, 7.037, 13.697], [5.14, 10.522, 14.708], [5.422, 6.197, 16.796], [5.329, 0.36, 18.319]]}, "run_times": ["melt and quench of 2 cells with the learned potential PET-MAD, 64 runs (168 atoms): 2,161 to 6,933 s each on 4 vCPUs (AMD EPYC, Intel Xeon).", "r²SCAN relaxation, 127 runs (168 atoms): 713 to 6,654 s each on 16 vCPUs (AMD EPYC, Intel Xeon).", "HSE06 single point, 4 runs (168 atoms): 959 to 1,657 s each on 16 vCPUs (AMD EPYC, Intel Xeon).", "r²SCAN relaxation, with no result as it passed its time limit: 21,604 s on 16 vCPUs (Intel Xeon)."]}